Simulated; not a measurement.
{"step": "chd* → cyclo[CH2CHCHCHCHCH]* + H*", "covered_by": "CH3*, 6 in the cell, or 5.9 a nm²", "abbreviations": {"chd": "1,3-cyclohexadiene, C6H8"}, "face": "Ru(0001)", "about": "Part of a network of reactions for the thermal atomic layer deposition of Ru on itself. The slab was cut from the crystal at rev-vdW-DF2's lattice (a = 2.711, c = 4.276 Å), and is 6.4 Å thick, with its lowest 50% of atoms held. In rev-vdW-DF2's tests of this slab with Cl, CO and an adatom, a finer k-mesh than the energies' moved an energy of adsorption by up to 0.01 eV (0.5%), a wider cell (where the site was the same) by 0.01 eV (0.6%), and more held layers by 0.07 eV (3.3%), where the percentages are of those energies' mean size.", "method": "Plane-wave PAW DFT in our DFT code. rev-vdW-DF2 made the structures and vibrations, from starts that learned potentials proposed, and r²SCAN+rVV10, optB88-vdW and RPBE are single points on those structures. optB88-vdW is close kin to rev-vdW-DF2, so their agreement shows little. RPBE has no dispersion, so it binds large fragments too weakly, to the slab and to each other. A star marks what is adsorbed. Energies are electronic, with no zero-point energy unless they say so. PET-MAD ran with D3 dispersion. The slab is Ru64, with its lowest 32 atoms held, in a cell of 1.02 nm² by 25 Å, with a dipole correction. Its k-mesh is 2×2 shifted for structures and 3×3 shifted for energies, which are extrapolated from a Gaussian smearing of 0.2 eV. Each energy had a search for lower electronic states. rev-vdW-DF2's also tested for a magnet, and the other methods have spin only where it found one. In a bond or a structure the slab's atoms are marked (s) and the layer's (l), and z is from the slab's highest atom under the layer alone. Atoms count as bonded within 1.22 times the sum of their covalent radii plus 0.1 Å, and hollows of different stacking aren't told apart. Wavenumbers are with the slab held still, so by the reduced mass the stretch of a bond to one of its atoms is too low, by up to about half where that atom is much the lighter. The layer is held still too, so the stretch of a heavy atom's bond to one of its light atoms can be several times too low. The layer's copies are spectators, and whatever the equation names is added to them. Every structure has that same count, which stay whole on the slab but are arranged anew, and its energy is taken against the layer alone, as its own search arranged it, which needn't be the lowest way. What is added can squeeze the spectators into the rest of a small cell, which can cost more than on a wide face at this coverage. Only a metal atom that is added, bare or in a complex, may bond to spectators, and not if one of its ligands is their like. Any other bond to one counts as another species, and so as another step. Whether such a layer would form, or last at a process's temperature, isn't tested here. Each reactant and product is at its lowest found, in a cell of its own with the whole layer.", "the_layer_alone_in_rev-vdW-DF2": {"copies_by_their_bonds": {"C to 3 Ru": 4, "C to 2 Ru": 2}}, "search": "The learned potential PET-MAD began 18 scans and 40 guesses with the bonds half made, tried tops in 64 further arrangements of the spectators, and refined the lowest. DFT tried 3 of its lowest paths, and a lower one may exist. Moves between sites, of the spectators too, are taken to be faster than the step.", "known_errors": ["Against 15 barriers of small molecules on Ru, Rh, Ir and NiAl, derived from measurements (three are those of functionals that match molecular beams, one of them RPBE), the mean absolute error was 0.41 eV (46% of the mean size) in rev-vdW-DF2, 0.50 (55%) in r²SCAN+rVV10, 0.35 (39%) in optB88-vdW and 0.16 (18%) in RPBE. On average rev-vdW-DF2 put the 7 from the gas 0.56 eV (77%) too low, the 5 splittings on the surface 0.29 eV (31%) too low and the 3 recombinations 0.28 eV (22%) too high. In rev-vdW-DF2, 29 differences between them of over 0.2 eV (0.87 on average) were 58% off, and 86% had the right sign. So rev-vdW-DF2 missed our pass mark (0.2 eV and 25%, with differences under 50% off and 85% right in sign). RPBE met it. Trends between faces are barely tested. No measured case had a halogen, a precursor or a large ligand, or was on Mo or a silicide.", "That check is of clean faces. Among spectators only two values were checked, water's binding among O on Ru and CO's barrier to burning among O on Rh (with 0.44 of a layer, against the measured 0.5), and the mean absolute error was 0.18 eV (20% of the mean size) in rev-vdW-DF2, 0.33 (37%) in r²SCAN+rVV10, 0.18 (21%) in optB88-vdW and 0.27 (30%) in RPBE. These are too few for a pass.", "A lower arrangement may exist. A fragment that is no step's reactant has seldom had such a start.", "Of 161 random states and tops on covered faces, a search twice as long from another seed found one lower by over 0.1 eV for 29 (18%), by 1.12 eV at most, and only a higher one for 25. It found one for 1 of the 2 that had none.", "In 14 random cases with no spin in the narrower cells, VASP's r²SCAN+rVV10 gave the saddles' heights over their two ends within 0.008 eV of this program's on average (1.0% of their mean size), and 0.04 eV at worst."], "outcome": "The top is a saddle that was converged on DFT's forces, with a negative curvature along its mode. DFT relaxations from its two sides gave the structures before and after it. Those could stop at 0.05 eV/Å, so either may be a shelf and no true minimum.", "top_above_the_reactants_eV": {"covered": {"rev-vdW-DF2": 0.28, "r²SCAN+rVV10": 0.29, "optB88-vdW": 0.36, "RPBE": 0.37, "range": "0.09 eV, 28% of their mean size (0.08 eV without RPBE)"}, "clean": {"rev-vdW-DF2": 0.02, "r²SCAN+rVV10": 0.02, "optB88-vdW": 0.09, "RPBE": 0.1}}, "top_above_the_free_molecule_eV": {"covered": {"rev-vdW-DF2": -0.99, "r²SCAN+rVV10": -1.24, "optB88-vdW": -0.99, "RPBE": 1.22, "range": "2.46 eV, 222% of their mean size (0.25 eV without RPBE)", "signs": "differ, but only by RPBE's"}, "clean": {"rev-vdW-DF2": -2.46, "r²SCAN+rVV10": -2.87, "optB88-vdW": -2.2, "RPBE": -0.62}}, "rise_of_the_top_from_the_clean_face_eV": {"rev-vdW-DF2": 1.46, "r²SCAN+rVV10": 1.63, "optB88-vdW": 1.2, "RPBE": 1.84, "range": "0.64 eV, 42% of their mean size (0.43 eV without RPBE)", "signs": "agree"}, "rates": {"about": "By transition-state theory, at kT/h over the highest in free energy of the top and the two sides, with no tunnelling, diffusion or count of equivalent paths. Where two fragments meet, a constant is per site, and is to be multiplied by both coverages. The adsorbate's atoms vibrate harmonically on a rigid slab, with imaginary modes and those under 50 cm⁻¹ raised to that, which understates the entropy of what is loosely bound. They leave out the layer's own vibrations and the entropy of its arrangements. The products apart have no energy here, so no rise to them is counted.", "°C": [200, 300, 400], "forward": {"rev-vdW-DF2_zero_point_change_to_the_top_eV": -0.13, "rev-vdW-DF2_prefactor_over_the_top_at_300_°C_per_s": "9.8e+12", "log10_rate_constant_per_s": {"rev-vdW-DF2": [11.3, 11.7, 11.9], "r²SCAN+rVV10": [11.1, 11.5, 11.8], "optB88-vdW": [10.4, 10.9, 11.3], "RPBE": [10.3, 10.9, 11.2], "range": [1.0, 0.8, 0.7], "range_without_RPBE": [0.9, 0.8, 0.6]}}, "from_the_gas": {"about": "Of an ideal gas that is trapped at every collision, and then either leaves or takes this step, on 15 sites a nm². It assumes a free way to where the path begins, which may be a ready hole in the layer, so the real chance may be orders of magnitude lower.", "collisions_per_site_and_s_at_10_Pa": [9000.0, 8200.0, 7600.0], "log10_chance_per_collision_if_the_way_in_is_free": {"rev-vdW-DF2": [0.0, 0.0, 0.0], "r²SCAN+rVV10": [0.0, 0.0, 0.0], "optB88-vdW": [0.0, 0.0, 0.0], "RPBE": [-17.8, -15.6, -14.0], "range": [17.8, 15.6, 14.0], "range_without_RPBE": [0.0, 0.0, 0.0]}}}, "in_rev-vdW-DF2": {"apart": {"chd*": "C to 2 Ru; C to 1 Ru (×3); H to 1 Ru", "H*": "H to 3 Ru"}, "along_the_path": {"before": {"eV_against_the_top_on_the_structures_mesh": -0.3, "parting_C7–H8_Å": 1.15, "bonded": "C to 2 Ru; C to 1 Ru (×3); H to 1 Ru"}, "top": {"eV_against_the_top_on_the_structures_mesh": 0.0, "parting_C7–H8_Å": 1.5, "bonded": "C to 2 Ru; C to 1 Ru (×4); H to 1 Ru"}, "after": {"eV_against_the_top_on_the_structures_mesh": -0.57, "parting_C7–H8_Å": 2.42, "bonded": "C to 1 Ru (×5); H to 3 Ru"}}, "at_the_top": {"bonds_to_the_slab_Å": {"C1–Ru(s)": [2.32, 2.54], "C3–Ru(s)": [2.16], "C5–Ru(s)": [2.37], "C7–Ru(s)": [2.31], "H8–Ru(s)": [1.67], "C13–Ru(s)": [2.19]}, "own_bonds_Å": {"C1–C3": 1.45, "C3–C5": 1.43, "C5–C7": 1.48, "C7–C10": 1.52, "C1–C13": 1.44, "C10–C13": 1.52}, "bader_charge_e": -0.42, "bader_charges_e": {"C1": -0.16, "C3": -0.11, "C5": -0.12, "C7": -0.09, "C10": 0.06, "C13": -0.11}, "work_function_eV": {"the_layer_alone": 3.84, "with_it": 3.94}, "wavenumbers_cm-1": "885i 118 141 180 277 282 321 402 439 488 519 566 620 739 774 798 836 857 897 933 942 993 1047 1082 1091 1129 1159 1231 1277 1315 1342 1370 1387 1436 1857 2846 2882 2969 2997 3075 3097 3136", "to_the_nearest_spectators_Å": ["H4–H(l) 1.76", "H11–H(l) 1.78", "H14–H(l) 2.05"], "structure_Å": "C1 0.00 0.00 1.98; H2 -0.87 0.66 2.16; C3 -0.21 -1.43 2.09; H4 -1.15 -1.77 2.52; C5 0.92 -2.31 2.08; H6 0.73 -3.33 2.40; C7 2.28 -1.79 2.32; H8 3.42 -1.43 1.42; H9 2.89 -2.52 2.88; C10 2.22 -0.44 3.01; H11 3.22 -0.02 3.18; H12 1.79 -0.59 4.02; C13 1.31 0.52 2.26; H14 1.35 1.55 2.61; Ru(s) 1.23 0.48 0.07; Ru(s) -1.44 0.46 -0.06; Ru(s) -0.12 -1.92 -0.01; Ru(s) 2.59 -1.90 0.04; H(l) -1.78 -3.41 2.62; H(l) 4.13 0.94 1.99; H(l) 0.81 3.52 2.50"}}, "notes": ["In RPBE the reactant lies above the free molecule at this structure, so barriers and rates from that state mean little there."], "doubts": ["The barrier to getting through the layer from the gas has no estimate here, and may be what limits this step."], "run_times": ["a search for a fragment's layers with the learned potential PET-MAD (120 atoms): 2,572 s on 16 vCPUs (AMD EPYC).", "anneals by molecular dynamics, and relaxations with a learned potential, and not DFT (88 atoms): 100 s on one shared H100.", "relaxations with a learned potential, and not DFT (88 atoms): 2 s on one shared H100.", "rev-vdW-DF2 relaxation of a slab in our DFT code, 4 runs (88 atoms): 51 to 123 s each on 16 vCPUs (AMD EPYC).", "rev-vdW-DF2 single point on a slab in our DFT code, with a search for lower electronic states, 4 runs (88 to 102 atoms): 25 to 620 s each on 16 vCPUs (AMD EPYC, Intel Xeon).", "a search for a fragment's poses with the learned potential PET-MAD (78 atoms): 195 s on 16 vCPUs (AMD EPYC).", "a search for a step's saddles with the learned potential PET-MAD, 2 runs (78 to 102 atoms): 578 to 774 s each on 16 vCPUs (AMD EPYC).", "a search for a fragment's poses among spectators with the learned potential PET-MAD (102 atoms): 430 s on 16 vCPUs (AMD EPYC).", "rev-vdW-DF2 search for a saddle and its ends in our DFT code, with the learned potential PET-MAD choosing the steps (102 atoms): 875 s on 16 vCPUs (AMD EPYC).", "r²SCAN+rVV10 single point on a slab in our DFT code, with a search for lower electronic states, 2 runs (88 to 102 atoms): 148 to 154 s each on 16 vCPUs (AMD EPYC).", "optB88-vdW single point on a slab in our DFT code, with a search for lower electronic states, 2 runs (88 to 102 atoms): 69 to 70 s each on 16 vCPUs (AMD EPYC).", "RPBE single point on a slab in our DFT code, with a search for lower electronic states, 2 runs (88 to 102 atoms): 59 to 72 s each on 16 vCPUs (AMD EPYC).", "rev-vdW-DF2 force constants of an adsorbate by finite differences in our DFT code, 3 runs (102 atoms): 620 to 977 s each on 16 vCPUs (Intel Xeon)."]}